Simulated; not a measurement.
{"formula": "AgInSeS", "space_group": "Cc", "property": "vacancy", "of": {"defect": "Ag vacancy", "charge": 0}, "method": {"name": "r²SCAN+rVV10 supercell, relaxed in a fixed cell", "program": "dft", "known_error": "In 25 pure metals the vacancy's energy was 0.3 eV from the measured one on average and up to 1.1 eV off, and five vacancies other than O's in compounds with a gap were 0.2 to 1.1 eV too low; no alloy or metallic compound was checked, and of magnetic compounds only two oxides, whose O vacancies were 0.3 and 0.9 eV too high."}, "notes": ["It is in a supercell of 64 atoms that repeats every 12.0 Å.", "In the compound the chemical potential of Ag is at most its element's, and wherever it is lower, the vacancy costs less by as much.", "This functional tends to spread holes that may really be localised, with a distortion and a deep level, and no starting structure was made to localise a single one.", "Only the neutral defect was calculated, though in a crystal with a gap a charged one may cost less.", "The remaining notes are on the crystal's structure and ground state.", "r²SCAN+rVV10 puts Cu's and Ag's filled d levels too high, so such a compound's gap is typically 0.6 to 1.1 eV too narrow, and can close."], "caution": "Some of these results are doubtful; see the notes after them.", "structure": {"cell": {"a": 8.453, "b": 8.481, "c": 7.111, "beta": 126.01}, "sites": [["Ag", "4a", 0, 0.1519, 0], ["In", "4a", 0.0113, 0.3753, 0.504], ["Se", "4a", 0.1328, 0.1187, 0.746], ["S", "4a", 0.1329, 0.3884, 0.2602]], "relaxed_in": "r²SCAN+rVV10", "starting_structure": "a calculated one from the Open Quantum Materials Database"}, "values": {"formation_energy_with_its_atom_put_in_its_element_eV": 0.83, "the_same_with_no_atom_moved_eV": 1.14, "element_as": "fcc Ag (space group Fm-3m)", "change_of_net_moment_muB": null}, "ground_state": {"method": "r²SCAN+rVV10", "program": "dft", "energy_above_hull_meV_per_atom": 5, "magnetic_order": "none"}, "notes_on_the_results": {"notes": ["Relaxing moves the nearest atoms: 2 S by 0.20 Å inwards on average; 2 Se by 0.24 Å inwards on average.", "It has no moment in this cell, where both spins share an odd number of electrons equally, though a lone vacancy would have at least one unpaired. The crystal's gap in r²SCAN+rVV10 is 0.61 eV, and the vacancy leaves 1.0 holes in the valence band or near it. Electrons or holes crowd the band of so small a cell, and an estimate of that, 0.15 eV, has been taken off the energy. Even so, the vacancy's energy can lie 0.5 eV from a lone one's.", "A learned potential (PET-OMat) gave DFT its first guess, and found no other low minimum by pushing the atoms around this vacancy. From the undistorted crystal, DFT reached the same energy."]}, "run_times": {"this_property": ["The learned potential PET-OMat, relaxations of a supercell with a vacancy (63 atoms, 1 defect position): 55 s on 16 vCPUs (AMD EPYC).", "r²SCAN+rVV10 relaxation in a fixed cell, 3 runs (9 k-points): from 53 s (63 atoms, 5 steps) to 66 s (63 atoms, 4 steps) on 16 vCPUs (AMD EPYC), summing to 3.0 min.", "r²SCAN+rVV10 single point, 7 runs: from 41 s (63 atoms, 9 k-points) to 2.1 min (63 atoms, 32 k-points) on 16 vCPUs (AMD EPYC), summing to 9.6 min.", "r²SCAN+rVV10 single point (8 atoms, 72 k-points): 10 s on 4 vCPUs (AMD EPYC).", "Together these used 3.6 vCPU-hours.", "Its runs, timed or not, include those on the perfect crystal, but not any shared ones behind its element's energy."]}}